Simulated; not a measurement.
{"formula": "Ba2BiScTi2O9", "space_group": "Cmmm", "property": "electric field gradients and quadrupole couplings", "method": {"name": "r²SCAN", "program": "dft", "known_error": "In our tests on 74 crystals, 83 quadrupole couplings of various elements lay typically 10% from the measured ones, and within 25% four times in five, though small ones can be far off."}, "notes": ["The gradients are for atoms at rest. Vzz is the tensor's principal value of largest size. A coupling is the size of eQVzz/h, for the isotope's tabulated quadrupole moment Q (Stone, IAEA, INDC(NDS)-0833, 2021, and for Bi arXiv:2503.19488). A site's number counts its element's sites in the structure's order. The gradients are calculated with harder PAW data than usual, which can change the gradients at elements other than Bi by about a tenth.", "Spin–orbit coupling is left out, which can move the gradients at and beside Bi. In our tests it moved some heavy elements' by next to nothing, and Bi's in Bi₂Se₃ by over half.", "The remaining notes are on the crystal's structure and ground state.", "With spin–orbit coupling a gap in r²SCAN is usually too narrow, so it needn't be nearer the real one than the gap without."], "values": {"sites": {"Ba": {"Vzz_1e21_V_per_m2": 2.17, "asymmetry": 0.56, "isotope": "137Ba", "quadrupole_coupling_size_MHz": 12.4, "highest_NQR_line_MHz": 6.51}, "Bi": {"Vzz_1e21_V_per_m2": -3.5, "asymmetry": 0.03, "Vzz_axis": "along a (towards a neighbouring O)", "isotope": "209Bi", "quadrupole_coupling_size_MHz": 35.7, "highest_NQR_line_MHz": 5.96}, "Sc": {"Vzz_1e21_V_per_m2": -5.08, "asymmetry": 0.52, "isotope": "45Sc", "quadrupole_coupling_size_MHz": 27.0, "highest_NQR_line_MHz": 5.63}, "Ti": {"Vzz_1e21_V_per_m2": 2.54, "asymmetry": 0.34, "isotope": "49Ti", "quadrupole_coupling_size_MHz": 15.1, "highest_NQR_line_MHz": 3.21}, "O1": {"Vzz_1e21_V_per_m2": 6.09, "asymmetry": 0.48, "isotope": "17O", "quadrupole_coupling_size_MHz": 3.77, "highest_NQR_line_MHz": 1.09}, "O2": {"Vzz_1e21_V_per_m2": 1.67, "asymmetry": 0.34, "isotope": "17O", "quadrupole_coupling_size_MHz": 1.03, "highest_NQR_line_MHz": 0.303}, "O3": {"Vzz_1e21_V_per_m2": -2.63, "asymmetry": 0.35, "isotope": "17O", "quadrupole_coupling_size_MHz": 1.63, "highest_NQR_line_MHz": 0.477}, "O4": {"Vzz_1e21_V_per_m2": -1.32, "asymmetry": 0.77, "isotope": "17O", "quadrupole_coupling_size_MHz": 0.814, "highest_NQR_line_MHz": 0.224}}}, "structure": {"cell": {"a": 5.712, "b": 16.889, "c": 4.007}, "sites": [["Ba", "4i", 0, 0.3331, 0], ["Bi", "2a", 0, 0, 0], ["Sc", "2c", 0.5, 0, 0.5], ["Ti", "4j", 0, 0.1659, 0.5], ["O", "2b", 0.5, 0, 0], ["O", "4f", 0.25, 0.25, 0.5], ["O", "4i", 0, 0.1631, 0], ["O", "8q", 0.2294, 0.0831, 0.5]], "relaxed_in": "r²SCAN", "starting_structure": "a calculated one from the Alexandria database"}, "ground_state": {"method": "r²SCAN", "program": "dft", "energy_above_hull_meV_per_atom": 87, "magnetic_order": "none"}, "notes_on_the_results": {"notes": ["By Löwdin's projections, Bi's p orbital along the axis of Vzz holds 0.50 electrons, and the two across it 0.49 each on average. These counts move charge from anions to cations, so they compare only between sites with like neighbours, and to about 0.03 electron. In our tests an imbalance of under 0.2 electron followed the gradient poorly.", "The remaining notes are on the crystal's structure and ground state.", "Without spin–orbit coupling, a wide gap in r²SCAN of an oxide of Bi is typically within about 10% of the measured edge of absorption."]}, "run_times": {"this_property": ["r²SCAN single point with electric field gradients (15 atoms, 224 k-points, 800 eV cutoff): 44 s on 4 vCPUs (AMD EPYC).", "r²SCAN single point (15 atoms, 224 k-points): 24 s on 4 vCPUs (AMD EPYC).", "Together these used 4.5 vCPU-minutes."]}}